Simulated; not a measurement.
{"material": "amorphous Si₀.₉Zr₀.₁O₂ on 4H-SiC", "family": "amorphous insulators on GaN and silicon carbide", "design": {"channel": "4H-SiC", "host": "Si", "guest": "Zr", "share": 0.1, "nitrogen": 0}, "what": "one cell of amorphous Si₀.₉Zr₀.₁O₂", "formula": "Zr4O76Si34", "method": "Quenched from the melt with the learned potential PET-MAD, which also gave the vibrations, and relaxed with its cell in r²SCAN (our DFT code). The gap with vibrations is from one snapshot, so its difference from the gap at rest is noisy. A gap is at Γ. It passes over one filled level for every 20 anions, and up to as many empty ones that are spread over fewer than ten atoms. The optical permittivity is from r²SCAN in VASP.", "check_against_measurements": {"summary": "Barriers for holes were compared with 18 photoemission values from three groups, mostly of simple oxides on GaN. A change of insulator within one group's values was 0.63 eV off, against 1.03 eV for predicting no change, but among the metal oxides alone it was hardly better than predicting no change. Barriers for electrons failed the same check (1.6 eV off, no better than no change), and oxynitrides, the interface's own dipole and the other properties are unchecked.", "properties": {"barrier for holes": {"bar": "missed, with an error in a change of 0.63 eV, where 0.5 was allowed and predicting no change gives 1.03", "least_change_taken_as_resolved": "0.65 eV"}}, "failed": {"barrier for electrons": "an error in a change of 1.63 eV, against a bar of 0.50 and 1.60 for predicting no change"}}, "known_limit": "Against 12 measured cases on GaN and SiC, ten of this method's conduction edges were within about 0.8 eV, as often high as low. MgO's was about 3 eV too low, and that of an oxide of Al and Ti 1.5 eV too high. So a change in the barrier for electrons between insulators was no better than predicting none.", "caveats": ["By our own rule, a cell is partly crystallised if its cations' strongest Bragg peak is over half a perfect crystal's. Glassy ones have 0.15 to 0.4 of it, and some lie between.", "The hybrid's gaps of these glasses can miss those of real films by about 2 eV either way. Silica's is 9.9 eV against a measured 8.9 (Afanas'ev and Stesmans, 2000), and MgO's barriers on GaN are 2.3 eV for holes and 0.1 for electrons, against a measured 1.2 and 2.8 (Supardan and colleagues, 2019)."], "quench_ps": 13.8, "partly_crystallised": false, "density_g_cm3": 2.553, "optical_permittivity_zz": 2.317, "gap_ev": {"r2scan": 5.922, "hse06": 7.168, "dielectric_dependent_pbe0": 9.892, "dielectric_dependent_pbe0_with_vibrations": 9.482}, "cations": {"Si": {"anions_around": 4.0, "median_bond_angstrom": 1.623}, "Zr": {"anions_around": 5.5, "median_bond_angstrom": 2.047}}, "largest_force_left_ev_angstrom": 0.026, "structure_from_learned_potential": {"lattice_angstrom": [[11.879, 0.0, 0.0], [0.0, 11.879, 0.0], [0.0, 0.0, 11.879]], "sites_fractional": [["O", 0.5312, 0.914, 0.2158], ["Si", 0.0389, 0.0127, 0.1932], ["O", 0.3582, 0.0576, 0.0367], ["O", 0.4416, 0.265, 0.9966], ["Si", 0.4134, 0.1687, 0.0877], ["O", 0.4534, 0.2757, 0.335], ["O", 0.8928, 0.75, 0.404], ["O", 0.0124, 0.7432, 0.2029], ["Si", 0.2238, 0.5208, 0.12], ["O", 0.8701, 0.2506, 0.0206], ["O", 0.9206, 0.9512, 0.1662], ["Si", 0.5772, 0.5965, 0.3606], ["O", 0.1456, 0.1255, 0.7378], ["Zr", 0.6517, 0.0276, 0.5091], ["O", 0.615, 0.066, 0.3527], ["O", 0.7089, 0.8689, 0.4991], ["Si", 0.0553, 0.436, 0.9672], ["Si", 0.9989, 0.2017, 0.0247], ["O", 0.2139, 0.9867, 0.8919], ["Zr", 0.0213, 0.0121, 0.4919], ["O", 0.0235, 0.9419, 0.7919], ["O", 0.239, 0.2729, 0.373], ["O", 0.0822, 0.0221, 0.3236], ["O", 0.6818, 0.5667, 0.2732], ["O", 0.1692, 0.4662, 0.4585], ["Si", 0.0546, 0.5371, 0.4772], ["O", 0.1429, 0.9316, 0.1479], ["O", 0.8299, 0.8798, 0.8829], ["Si", 0.0917, 0.7687, 0.5482], ["O", 0.1945, 0.984, 0.5076], ["O", 0.3085, 0.455, 0.0348], ["Si", 0.0061, 0.7193, 0.3347], ["O", 0.9293, 0.733, 0.759], ["O", 0.947, 0.4566, 0.4954], ["O", 0.3482, 0.1665, 0.6604], ["O", 0.0399, 0.339, 0.3319], ["O", 0.6124, 0.5974, 0.4948], ["Si", 0.4473, 0.5485, 0.8189], ["Zr", 0.1254, 0.7715, 0.0877], ["O", 0.7452, 0.4287, 0.0907], ["O", 0.1165, 0.4573, 0.8473], ["Si", 0.2839, 0.8932, 0.5637], ["Si", 0.4832, 0.7693, 0.9637], ["O", 0.2434, 0.6555, 0.1226], ["Si", 0.7904, 0.9096, 0.1658], ["Si", 0.8589, 0.217, 0.5721], ["O", 0.4446, 0.6673, 0.8838], ["O", 0.4886, 0.7338, 0.0954], ["O", 0.7511, 0.3674, 0.8657], ["O", 0.4881, 0.4141, 0.146], ["O", 0.4286, 0.0503, 0.8308], ["Si", 0.4337, 0.399, 0.0218], ["O", 0.8668, 0.5183, 0.7535], ["O", 0.3362, 0.8273, 0.2337], ["Si", 0.5941, 0.0341, 0.2219], ["Si", 0.7896, 0.4057, 0.7376], ["O", 0.8568, 0.3045, 0.6771], ["O", 0.7672, 0.8109, 0.0753], ["O", 0.0056, 0.8673, 0.5787], ["Si", 0.2403, 0.2225, 0.7211], ["Si", 0.9561, 0.8363, 0.8462], ["O", 0.2124, 0.7851, 0.6074], ["Si", 0.8074, 0.8581, 0.4063], ["Si", 0.338, 0.2097, 0.3063], ["O", 0.5192, 0.7118, 0.3163], ["O", 0.3468, 0.9412, 0.6715], ["O", 0.2173, 0.4541, 0.2394], ["O", 0.0327, 0.5889, 0.3516], ["O", 0.8496, 0.274, 0.4467], ["O", 0.5319, 0.0465, 0.6221], ["O", 0.0305, 0.1373, 0.1405], ["O", 0.7532, 0.8513, 0.2822], ["Si", 0.5157, 0.3802, 0.276], ["Si", 0.7332, 0.4466, 0.2271], ["O", 0.4929, 0.4589, 0.9135], ["O", 0.7546, 0.1317, 0.5813], ["O", 0.0585, 0.6378, 0.5677], ["O", 0.7666, 0.6708, 0.8931], ["O", 0.6489, 0.3511, 0.2758], ["Si", 0.168, 0.3851, 0.3472], ["O", 0.5248, 0.1319, 0.157], ["Si", 0.6337, 0.5685, 0.6276], ["Si", 0.4198, 0.0542, 0.6944], ["O", 0.2712, 0.2878, 0.8407], ["Si", 0.7388, 0.7957, 0.9437], ["O", 0.3559, 0.8661, 0.4533], ["Si", 0.8168, 0.3743, 0.9868], ["O", 0.3842, 0.8614, 0.9461], ["O", 0.3199, 0.2231, 0.1716], ["O", 0.7231, 0.6618, 0.6758], ["O", 0.1979, 0.3431, 0.6659], ["Si", 0.8234, 0.6463, 0.7688], ["O", 0.4892, 0.492, 0.3498], ["O", 0.3227, 0.5063, 0.7794], ["Si", 0.3471, 0.9891, 0.9218], ["O", 0.1, 0.5235, 0.0603], ["O", 0.6054, 0.8198, 0.9242], ["O", 0.9226, 0.4569, 0.9634], ["O", 0.8537, 0.4301, 0.2853], ["Zr", 0.2556, 0.936, 0.3331], ["O", 0.9762, 0.1477, 0.5724], ["O", 0.7113, 0.0197, 0.1508], ["Si", 0.2282, 0.4095, 0.7862], ["O", 0.0252, 0.1132, 0.9248], ["O", 0.3399, 0.077, 0.3312], ["Si", 0.9201, 0.3733, 0.3882], ["O", 0.5199, 0.5664, 0.7045], ["O", 0.8745, 0.9767, 0.417], ["O", 0.0812, 0.3092, 0.0111], ["Si", 0.1021, 0.0431, 0.8377], ["O", 0.1083, 0.7869, 0.4051], ["O", 0.0338, 0.7885, 0.9499], ["Si", 0.4678, 0.7937, 0.2181], ["O", 0.6879, 0.4438, 0.6531]]}, "structure_after_r2scan": {"lattice_angstrom": [[11.772, 0.087, 0.218], [0.087, 12.037, 0.189], [0.218, 0.189, 11.647]], "sites_fractional": [["O", 0.5085, 0.9119, 0.2236], ["Si", 0.0268, 0.0128, 0.1939], ["O", 0.3578, 0.0741, 0.0288], ["O", 0.4624, 0.2751, 0.9988], ["Si", 0.4179, 0.1762, 0.0848], ["O", 0.4516, 0.2721, 0.3397], ["O", 0.8957, 0.7527, 0.3961], ["O", 0.0377, 0.7551, 0.1982], ["Si", 0.2267, 0.5112, 0.1211], ["O", 0.8595, 0.2509, 0.0171], ["O", 0.9142, 0.9443, 0.1668], ["Si", 0.5697, 0.5967, 0.3622], ["O", 0.1446, 0.1398, 0.7508], ["Zr", 0.6612, 0.0217, 0.5046], ["O", 0.6171, 0.0547, 0.3466], ["O", 0.6973, 0.8554, 0.5047], ["Si", 0.061, 0.4229, 0.9717], ["Si", 0.9855, 0.1939, 0.0207], ["O", 0.2124, 0.9883, 0.8989], ["Zr", 0.0026, 0.0042, 0.4993], ["O", 0.0345, 0.9417, 0.7829], ["O", 0.2362, 0.2717, 0.3813], ["O", 0.0632, 0.0159, 0.3282], ["O", 0.673, 0.5686, 0.2672], ["O", 0.1646, 0.4636, 0.4668], ["Si", 0.0498, 0.5376, 0.4778], ["O", 0.1447, 0.9499, 0.1493], ["O", 0.8394, 0.8728, 0.8784], ["Si", 0.0834, 0.7636, 0.5525], ["O", 0.1777, 0.98, 0.5081], ["O", 0.3158, 0.45, 0.0326], ["Si", 0.0157, 0.7233, 0.3302], ["O", 0.952, 0.7259, 0.7669], ["O", 0.9382, 0.4617, 0.4923], ["O", 0.3443, 0.1663, 0.6505], ["O", 0.0442, 0.3512, 0.3269], ["O", 0.618, 0.609, 0.4913], ["Si", 0.4583, 0.5604, 0.823], ["Zr", 0.1589, 0.7891, 0.0834], ["O", 0.7412, 0.4325, 0.089], ["O", 0.1358, 0.4629, 0.859], ["Si", 0.2716, 0.8911, 0.5623], ["Si", 0.4841, 0.7735, 0.9637], ["O", 0.2388, 0.6441, 0.1034], ["Si", 0.7857, 0.897, 0.1613], ["Si", 0.8535, 0.2163, 0.5742], ["O", 0.4373, 0.6779, 0.8851], ["O", 0.4878, 0.7342, 0.0974], ["O", 0.7506, 0.3789, 0.8638], ["O", 0.4905, 0.4211, 0.1556], ["O", 0.4278, 0.0463, 0.8199], ["Si", 0.447, 0.4057, 0.027], ["O", 0.8811, 0.5171, 0.747], ["O", 0.3135, 0.8206, 0.2195], ["Si", 0.5859, 0.0224, 0.2184], ["Si", 0.7961, 0.4124, 0.7327], ["O", 0.8555, 0.3048, 0.6762], ["O", 0.7719, 0.7971, 0.0737], ["O", 0.9879, 0.856, 0.5802], ["Si", 0.2451, 0.2292, 0.724], ["Si", 0.9715, 0.8342, 0.8465], ["O", 0.201, 0.7846, 0.6144], ["Si", 0.7981, 0.8493, 0.4079], ["Si", 0.3357, 0.2102, 0.3087], ["O", 0.4983, 0.7056, 0.3188], ["O", 0.3352, 0.9432, 0.6653], ["O", 0.2384, 0.4582, 0.2504], ["O", 0.0395, 0.5935, 0.3489], ["O", 0.8571, 0.2738, 0.4449], ["O", 0.5263, 0.0395, 0.6063], ["O", 0.0088, 0.1386, 0.1464], ["O", 0.7432, 0.844, 0.2835], ["Si", 0.5151, 0.3808, 0.2876], ["Si", 0.7301, 0.4502, 0.2271], ["O", 0.5097, 0.4758, 0.9214], ["O", 0.7447, 0.1377, 0.5816], ["O", 0.0513, 0.634, 0.57], ["O", 0.7722, 0.667, 0.8872], ["O", 0.6502, 0.3534, 0.2853], ["Si", 0.1726, 0.3879, 0.3534], ["O", 0.5225, 0.1264, 0.1562], ["Si", 0.6495, 0.583, 0.6242], ["Si", 0.4128, 0.0514, 0.682], ["O", 0.2891, 0.2881, 0.8413], ["Si", 0.7447, 0.789, 0.9395], ["O", 0.3415, 0.8651, 0.4453], ["Si", 0.8157, 0.3781, 0.9845], ["O", 0.3842, 0.8695, 0.958], ["O", 0.3228, 0.2314, 0.1712], ["O", 0.7483, 0.6674, 0.6639], ["O", 0.207, 0.3524, 0.6714], ["Si", 0.8413, 0.6451, 0.7641], ["O", 0.4887, 0.4875, 0.367], ["O", 0.3424, 0.5062, 0.7783], ["Si", 0.3469, 0.9958, 0.9225], ["O", 0.1002, 0.4835, 0.0835], ["O", 0.6101, 0.8174, 0.9208], ["O", 0.9284, 0.4524, 0.9627], ["O", 0.8524, 0.4363, 0.2819], ["Zr", 0.2406, 0.941, 0.3282], ["O", 0.9666, 0.1379, 0.5825], ["O", 0.6987, 0.9993, 0.1357], ["Si", 0.2459, 0.4124, 0.7909], ["O", 0.0085, 0.0943, 0.9318], ["O", 0.3285, 0.0777, 0.3292], ["Si", 0.9204, 0.3789, 0.3851], ["O", 0.5387, 0.5891, 0.7111], ["O", 0.8511, 0.9739, 0.4251], ["O", 0.0769, 0.2894, 0.9891], ["Si", 0.1001, 0.0429, 0.8403], ["O", 0.1102, 0.7866, 0.4081], ["O", 0.0526, 0.7988, 0.9532], ["Si", 0.4512, 0.7906, 0.2192], ["O", 0.6979, 0.4564, 0.6471]]}, "run_times": ["r²SCAN and HSE06 on the channel's crystal in our DFT code (8 atoms): 8 s on 16 vCPUs (Intel Xeon).", "melt, quench and vibrations of the glass with PET-MAD, 6 runs (114 atoms): 2,374 to 2,482 s each on 4 vCPUs (AMD EPYC).", "r²SCAN relaxation of the glass in our DFT code, 6 runs (114 atoms): 124 to 277 s each on 16 vCPUs (AMD EPYC, Intel Xeon).", "levels of the glass in our DFT code, once with HSE06 and twice with dielectric-dependent PBE0, 6 runs (114 atoms): 188 to 464 s each on 16 vCPUs (AMD EPYC, Intel Xeon).", "melt and quench of the insulator on the channel with PET-MAD, 10 runs (288 atoms): 868 to 1,802 s each on 16 vCPUs (AMD EPYC, Intel Xeon).", "r²SCAN relaxation of the stack in our DFT code, 10 runs (384 atoms): 182 to 245 s each on 16 vCPUs (AMD EPYC)."]}